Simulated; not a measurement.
{"formula": "Pb2CdUO8", "space_group": "Cmmm", "property": "band gap", "method": {"name": "HSE06, without phonons or spin–orbit coupling, but for the values that name the coupling", "program": "dft", "known_error": "In our three tests on gaps that end in an empty f level, HSE06 without spin–orbit coupling lay 0 to 1.1 eV above the measured optical gap."}, "notes": ["HSE06's band edges were sought on its k-mesh, at points where the ground state's bands lie at or near their edges, and where its own levels pointed to a narrower gap. So a place that symmetry doesn't fix is usually taken from those bands, and is only rough.", "The change that spin–orbit coupling makes to the gap is from HSE06 made self-consistent with it.", "Coordinates of k are in the reciprocal axes of the conventional cell."], "values": {"band_gap_eV": 2.5, "gap_type": "indirect", "valence_top_at": "zone-boundary point k = (0, 0, 0.5)", "conduction_bottom_at": "near k = (0, 0.2, 0)", "least_direct_gap_eV": 2.84, "least_direct_gap_at": "near k = (0, 0.2, 0)", "band_gap_with_spin_orbit_eV": 2.3, "least_direct_gap_with_spin_orbit_eV": 2.65}, "structure": {"cell": {"a": 7.214, "b": 7.209, "c": 6.67}, "sites": [["Pb", "4k", 0, 0, 0.2459], ["Cd", "2b", 0.5, 0, 0], ["U", "2c", 0.5, 0, 0.5], ["O", "4g", 0.1912, 0, 0], ["O", "4h", 0.1934, 0, 0.5], ["O", "8n", 0, 0.3072, 0.279]], "relaxed_in": "r²SCAN", "starting_structure": "a calculated one from the Alexandria database"}, "ground_state": {"method": "r²SCAN", "program": "dft", "energy_above_hull_meV_per_atom": 40, "band_gap_eV": 1.53, "band_gap_with_spin_orbit_eV": 1.35, "magnetic_order": "none"}, "run_times": {"this_property": ["HSE06 single point with band energies, 2 runs (12 atoms): 24 s (32 k-points, bands at 1 k-point) and 53 s (64 k-points, bands at 3 k-points) on 16 vCPUs (Intel Xeon).", "HSE06+SOC single point with band energies (12 atoms, 32 k-points, bands at 1 k-point): 2.6 min on 16 vCPUs (Intel Xeon).", "Together these used 63 vCPU-minutes."]}}